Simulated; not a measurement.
{"formula": "Au6Ge2Bi", "space_group": "C2/m", "property": "electric field gradients and quadrupole couplings", "method": {"name": "r²SCAN", "program": "dft", "known_error": "These runs use's own PAW data, which differ from the ground state's."}, "notes": ["Spin–orbit coupling is left out, which can move the gradients at and beside Au and Bi. In our tests it moved some heavy elements' by next to nothing, and Bi's in Bi₂Se₃ by over half."], "structure": {"cell": {"a": 10.864, "b": 3.956, "c": 8.733, "beta": 101.97}, "sites": [["Au", "4i", 0.024, 0, 0.6683], ["Au", "4i", 0.2861, 0, 0.904], ["Au", "4i", 0.2951, 0, 0.3289], ["Ge", "4i", 0.3675, 0, 0.6313], ["Bi", "2a", 0, 0, 0]], "relaxed_in": "r²SCAN", "starting_structure": "a calculated one from the Alexandria database"}, "values": {"sites": {"Au1": {"Vzz_1e21_V_per_m2": 7.04, "asymmetry": 0.27, "isotope": "197Au", "quadrupole_coupling_size_MHz": 93.1, "highest_NQR_line_MHz": 47.1}, "Au2": {"Vzz_1e21_V_per_m2": 8.83, "asymmetry": 0.25, "isotope": "197Au", "quadrupole_coupling_size_MHz": 117, "highest_NQR_line_MHz": 59.0}, "Au3": {"Vzz_1e21_V_per_m2": 8.54, "asymmetry": 0.74, "isotope": "197Au", "quadrupole_coupling_size_MHz": 113, "highest_NQR_line_MHz": 61.4}, "Ge": {"Vzz_1e21_V_per_m2": 1.81, "asymmetry": 0.51, "isotope": "73Ge", "quadrupole_coupling_size_MHz": 8.57, "highest_NQR_line_MHz": 1.4}, "Bi": {"Vzz_1e21_V_per_m2": 14.8, "asymmetry": 0.09, "Vzz_axis": "at 58° to its shortest bond (to Au)", "isotope": "209Bi", "quadrupole_coupling_size_MHz": 151, "highest_NQR_line_MHz": 25.2}}}, "ground_state": {"method": "r²SCAN", "program": "dft", "energy_above_hull_meV_per_atom": 78, "magnetic_order": "none"}, "notes_on_the_results": {"notes": ["The gradients are for atoms at rest. Vzz is the tensor's principal value of largest size. A coupling is the size of eQVzz/h, for the isotope's tabulated quadrupole moment Q (Stone, IAEA, INDC(NDS)-0833, 2021, and for Bi arXiv:2503.19488). A site's number counts its element's sites in the structure's order.", "By Löwdin's projections in the DFT code, Bi's p orbital along the axis of Vzz holds 1.00 electrons, and the two across it 1.07 each on average. These counts move charge from anions to cations, so they compare only between sites with like neighbours, and to about 0.03 electron. In our tests an imbalance of under 0.2 electron followed the gradient poorly.", "The gradient at Au1, Au2 and Au3 is less sure than the known error says. Those of linear gold(I) were 11 to 38% too small, and those of square-planar gold(III) up to 1.9 mm/s off, most of all where the measured one is near zero.", "At Au1, Au2, Au3 and Ge, a coarser mesh of k-points may change the gradient by up to a quarter, or by 0.04 × 10²¹ V/m² where it is small."]}, "run_times": {"this_property": ["r²SCAN single point with electric field gradients (9 atoms, 2,420 k-points): 43 s on 16 vCPUs (Intel Xeon).", "r²SCAN single point with electric field gradients on a coarser k-mesh as a check (9 atoms, 1,296 k-points): 56 s on 16 vCPUs (Intel Xeon).", "r²SCAN single point (9 atoms, 540 k-points): 14 s on 16 vCPUs (AMD EPYC).", "Together these used 30 vCPU-minutes."]}}